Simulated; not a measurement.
{"formula": "Y2Al", "space_group": "Cmcm", "property": "orbital make-up of the electronic states", "method": {"name": "r²SCAN, with Löwdin's projections of the states", "program": "our DFT code", "known_error": "In our tests on 61 crystals, our DFT code and VASP agreed within 0.05 eV on a centre and 1 point on a share nine times in ten, but another choice of orbitals often changes a share by 10 to 60% of itself, and typically moves a centre by 0.1 eV, or by 0.3 for an early metal's d and 0.7 for a metal's p."}, "notes": ["Our DFT code projects the states on free atoms' orbitals, made orthogonal by Löwdin's method, and our own script averages over energy, so counts and shares are approximate.", "A shell's centre is the mean energy of the middle 80% of its filled states, over all its element's atoms, and its marks are the means around their 10% and 90% points. Its count includes its share of the bonds, so a formally empty shell has one too.", "Energies are from the Fermi level, and states are counted down to −17 eV. A shell may have gaps between its marks, so its centre is a mean and needn't be a level. Weight in a distant band can pull a mark far out, and the centre too.", "Densities of states are of both spins, and are converged to about 5%, except beside narrow peaks and in dips. Those at the Fermi level are averaged over about 0.1 eV, so beside a steep edge they take in its tail.", "The rest of the states lies in shells that aren't named, such as most elements' outer s, or in no orbital, as between the atoms. Most metals' empty p shells aren't projected on, so their neighbours' counts and shares take in part of that weight.", "The d shell of Y is wide enough to take in part of the neighbours' states, so its weight in the filled states and at the Fermi level can be too high."], "caution": "The crystal's structure or ground state is in some doubt; see the notes after the results.", "values": {"filled_shells": {"Y 4d": {"electrons_per_atom": 2.1, "centre_eV": -1.36, "lower_mark_eV": -3.9, "upper_mark_eV": -0.3}, "Al 3p": {"electrons_per_atom": 2.3, "centre_eV": -1.92, "lower_mark_eV": -4.1, "upper_mark_eV": -0.6}}, "states_at_the_fermi_level_per_eV_per_atom": 0.8, "mean_states_per_eV_per_atom_in_ranges_from_the_fermi_level": {"−1.5 to 0 eV": 0.82, "−0.3 to 0 eV": 0.76, "0 to 0.3 eV": 0.75, "0 to 1.5 eV": 0.97}, "shares_at_the_fermi_level_percent": {"Y 4d": 71, "Al 3p": 17, "the rest": 12}, "states_at_the_fermi_level_per_eV_per_atom_of_its_element": {"Y 4d": 0.85, "Al 3p": 0.42}}, "structure": {"cell": {"a": 3.754, "b": 16.453, "c": 5.173}, "sites": [["Y", "4c", 0, 0.0778, 0.25], ["Y", "4c", 0, 0.7748, 0.25], ["Al", "4c", 0, 0.4233, 0.25]], "relaxed_in": "r²SCAN", "starting_structure": "a calculated one from the Alexandria database"}, "ground_state": {"method": "r²SCAN", "program": "our DFT code", "energy_above_hull_meV_per_atom": 47, "magnetic_order": "none"}, "notes_on_the_results": {"notes": ["Within 1.5 eV of the Fermi level the density of states, per eV and atom and averaged over about 0.1 eV, is highest (1.71) at +1.35 eV. Within 1.5 eV of the Fermi level it is lowest (0.43) at +0.60 eV.", "The remaining notes are on the crystal's structure and ground state.", "The crystal lies 47 meV per atom above another structure of this formula, one from the Materials Project in space group Pnma."]}, "run_times": {"this_property": ["Our DFT code, r²SCAN single point with density of states (6 atoms, 700 k-points, 4,212-point k-mesh for the density of states): 34 s on 16 vCPUs (Intel Xeon)."]}}